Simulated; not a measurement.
{"formula": "TiCoRuGa", "space_group": "F-43m", "property": "optical response and colour of a metal", "method": {"name": "r²SCAN", "program": "dft", "known_error": "In our tests on 21 metals, its reflectance near 633 nm missed the measured one by 4 percentage points in the median, but by 19 to 28 in copper, TiN and AuAl₂, and in an earlier test by 38 in VN."}, "notes": ["The spectrum is that of independent particles, without local fields or spin–orbit coupling. The free electrons' damping isn't calculated, but taken as 0.1 eV. The transitions between bands are smeared by 0.1 eV, and their lifetimes, which would smooth peaks and dips, are left out.", "A reflectance is a flat surface's at normal incidence, and the colour is that of its mirror reflection in daylight. They and ε are means over polarisations. The film is free-standing and has that mean ε, and the sunlight is AM1.5G. The sphere is far smaller than the wavelength, and a value for a range is a mean over photon energy. The dip is the lowest clear local minimum from 390 to 750 nm, and its place is only rough."], "caution": "Some of these results are doubtful; see the notes after them.", "structure": {"cell": {"a": 5.921}, "sites": [["Ti", "4a", 0, 0, 0], ["Co", "4c", 0.25, 0.25, 0.25], ["Ru", "4d", 0.75, 0.75, 0.75], ["Ga", "4b", 0.5, 0.5, 0.5]], "relaxed_in": "r²SCAN", "starting_structure": "a calculated one, made by putting other elements into a structure from the Materials Project or the Crystallography Open Database and relaxing it with the learned potential PET-OMat"}, "values": {"unscreened_plasma_energy_of_free_electrons_eV": null, "lowest_plasmon_eV": null, "interband_onset_eV": null, "reflectance_percent": {"450 nm": 57, "550 nm": 51, "633 nm": 54, "650 nm": 55}, "permittivity_at_633_nm": {"ε1": 9.2, "ε2": 26}, "dip_in_reflectance": {"wavelength_nm": 520, "reflectance_percent": 48}, "interband_ε2": {"0.5 eV": 16, "0.75 eV": 15, "1 eV": 27, "1.25 eV": 30, "1.5 eV": 30, "2 eV": 24, "3 eV": 26, "5 eV": 12}, "colour_CIELAB": {"L*": 76, "a*": 4, "b*": -5, "C*": 6}, "sunlight_absorbed_by_an_opaque_piece_percent": 45, "daylight_through_a_10_nm_film_percent": 19, "absorption_of_a_small_sphere_in_water_um2_per_um3": {"400 to 700 nm": 7.4, "700 to 1350 nm": 2.4}, "mean_interband_ε2_from_800_to_2500_nm": 24}, "ground_state": {"method": "r²SCAN", "program": "dft", "energy_above_hull_meV_per_atom": 0, "magnetic_order": "none"}, "notes_on_the_results": {"notes": ["In this method it is a semimetal, whose few free carriers depend on how the Fermi level is smeared. Their plasma energy comes out about 1.1 eV, which is too rough to count as a value, and the plasmon gets none either.", "Up to 8 eV, the mean ε₂ of the transitions between bands has local peaks of 32 at 1.7 eV, 31 at 2.8 eV and 8.4 at 6.0 eV. It is already over 1 at 0.3 eV, the lowest energy that is looked at, so no onset is given.", "Between 0.5 and 5 eV, a small sphere of it in water absorbs with its most prominent peak at 4.68 eV, where its cross-section for each volume is 43 μm² per μm³ and ε is −4.2 + 12i. The sphere's plasmon needs ε₁ near −3.5 and a small ε₂.", "The remaining notes are on the crystal's structure and ground state.", "The ground state's bands, in r²SCAN, touch or overlap only slightly, and that functional can close a real gap."]}, "run_times": {"this_property": ["r²SCAN single point with independent-particle optics (4 atoms, 11×11×11 k-mesh, 33 empty bands): 3.8 min on 4 vCPUs (AMD EPYC)."]}}